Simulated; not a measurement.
{"series": "On surfaces of ZrF₄, a metal atom takes 3 H in exchange for the surface's halide", "what_changes": "the face or the site", "about": "These values are gathered from the members' own records, and the series may have further members that aren't given here. A pair of members is compared in the methods that have both. The methods disagree on it if two put it in opposite orders, each by more than any stated margin, and it's otherwise too close to tell if one is within that margin. Signs are counted likewise. A percentage is null where the mean size is within the margin. Agreement between methods doesn't show that they're right.", "quantities": [{"quantity": "the energy to take up the last ligand from its acid, in eV", "methods_and_checks": ["A model of a step in thermal atomic layer etching. Materials and reagents are varied systematically, so this pair needn't be a known or workable etch. Each value is the energy of its equation's right side less the left, so a large positive one is a very unfavourable step. What isn't in square brackets is a gas. Each gas is the one written molecule, though some would condense or form dimers, as those of Al and Ga do strongly. Plane-wave PAW DFT, with no zero-point terms. Learned potentials proposed the structures, r²SCAN+rVV10 converged them, and any other method is a single point on those. RPBE has no dispersion term, so can put a state that dispersion binds, as it does a large adsorbed molecule, far too high. This sort missed our check against the temperatures at which chlorosilanes and TiCl₄ begin to etch fluoride powders, which tests only an order. Over 17 cases, the energy of an atom's whole removal from one flat face in r²SCAN+rVV10 put 28 of 38 like pairs (74%) in the measured order, where the mark was 75% and chance gives 50%. Those cases rest on seven slabs, and no other ligand or sort of surface was tested. With two or more ligands on the atom, one search alone can miss a far lower form. "], "members": [{"member": "amorphous ZrF₄", "note": "[Zr with 2 H] + H₂ → [Zr with 3 H] + HF. With 2 H, a form with a ligand on a neighbouring atom may lie lower. With 2 H, 2 H lie under the surface, and no way there was calculated. So that state's energy isn't that of binding on top. With 3 H, a form with a ligand on a neighbouring atom may lie lower. With 3 H, 1 H lies under the surface, and no way there was calculated. So that state's energy isn't that of binding on top. Its own record lists a doubt.", "r²SCAN+rVV10": 2.06, "HSE06-D3(BJ)": 1.76, "rev-vdW-DF2": 1.91, "RPBE": 1.63, "ωB97M-V": 1.99}, {"member": "β-ZrF₄(-111)", "note": "[Zr with 2 H] + H₂ → [Zr with 3 H] + HF. With 2 H, a form with a ligand on a neighbouring atom may lie lower. With 2 H, 1 H lies under the surface, and no way there was calculated. So that state's energy isn't that of binding on top. With 2 H, the Zr atom has moved 3.1 Å from its site. With 3 H, a form with a ligand on a neighbouring atom may lie lower. With 3 H, 2 H lie under the surface, and no way there was calculated. So that state's energy isn't that of binding on top. With 3 H, the Zr atom has moved 3.1 Å from its site.", "r²SCAN+rVV10": 1.84, "HSE06-D3(BJ)": 1.51, "rev-vdW-DF2": 1.69, "RPBE": 1.38, "ωB97M-V": 1.77}, {"member": "β-ZrF₄(100)", "note": "[Zr with 2 H] + H₂ → [Zr with 3 H] + HF. With 2 H, a form with a ligand on a neighbouring atom may lie lower. With 2 H, 1 H lies under the surface, and no way there was calculated. So that state's energy isn't that of binding on top. With 3 H, a form with a ligand on a neighbouring atom may lie lower. With 3 H, 1 H lies under the surface, and no way there was calculated. So that state's energy isn't that of binding on top.", "r²SCAN+rVV10": 2.12, "HSE06-D3(BJ)": 1.89, "rev-vdW-DF2": 1.98, "RPBE": 1.71, "ωB97M-V": 2.14}, {"member": "β-ZrF₄(100) with one added ZrF₄ unit", "note": "[Zr with 2 H] + H₂ → [Zr with 3 H] + HF. It starts from a rebuilt surface, 0.06 eV below the prepared one in r²SCAN+rVV10, in which the Zr atom has 6 F as neighbours. HSE06-D3(BJ), rev-vdW-DF2 and above all RPBE put the prepared surface below the rebuilt one, which shifts their values wherever only one side is rebuilt. With 2 H, a form with a ligand on a neighbouring atom may lie lower. With 2 H, the Zr atom has moved 2.8 Å from its place in the rebuilt surface. With 3 H, a form with a ligand on a neighbouring atom may lie lower. With 3 H, 1 H lies under the surface, and no way there was calculated. So that state's energy isn't that of binding on top. With 3 H, the Zr atom has moved 2.8 Å from its place in the rebuilt surface.", "r²SCAN+rVV10": 1.83, "HSE06-D3(BJ)": 1.47, "rev-vdW-DF2": 1.62, "RPBE": 1.24, "ωB97M-V": 1.73}], "agreement": {"margin": 0.03, "all methods but RPBE": {"on_each_member's_sign": {"agree": 4, "disagree": 0}, "on_each_pair's_order": {"agree": 5, "disagree": 0, "too_close_to_tell": 1}}, "all methods": {"on_each_member's_sign": {"agree": 4, "disagree": 0}, "on_each_pair's_order": {"agree": 5, "disagree": 0, "too_close_to_tell": 1}}, "HSE06-D3(BJ) against r²SCAN+rVV10": {"on_each_member's_sign": {"agree": 4, "disagree": 0}, "on_each_pair's_order": {"agree": 5, "disagree": 0, "too_close_to_tell": 1}, "mean_difference": -0.305, "mean_absolute_difference_as_percent_of_the_mean_size": 15.5, "mean_absolute_difference_in_changes_between_members_as_percent_of_their_mean_size": 38.5}, "rev-vdW-DF2 against r²SCAN+rVV10": {"on_each_member's_sign": {"agree": 4, "disagree": 0}, "on_each_pair's_order": {"agree": 5, "disagree": 0, "too_close_to_tell": 1}, "mean_difference": -0.163, "mean_absolute_difference_as_percent_of_the_mean_size": 8.3, "mean_absolute_difference_in_changes_between_members_as_percent_of_their_mean_size": 19.3}, "ωB97M-V against r²SCAN+rVV10": {"on_each_member's_sign": {"agree": 4, "disagree": 0}, "on_each_pair's_order": {"agree": 5, "disagree": 0, "too_close_to_tell": 1}, "mean_difference": -0.055, "mean_absolute_difference_as_percent_of_the_mean_size": 3.3, "mean_absolute_difference_in_changes_between_members_as_percent_of_their_mean_size": 33.0}, "RPBE against r²SCAN+rVV10": {"on_each_member's_sign": {"agree": 4, "disagree": 0}, "on_each_pair's_order": {"agree": 5, "disagree": 0, "too_close_to_tell": 1}, "mean_difference": -0.473, "mean_absolute_difference_as_percent_of_the_mean_size": 24.1, "mean_absolute_difference_in_changes_between_members_as_percent_of_their_mean_size": 52.3}}}, {"quantity": "the energy for the atom to leave with its ligands, in eV", "methods_and_checks": ["A model of a step in thermal atomic layer etching. Materials and reagents are varied systematically, so this pair needn't be a known or workable etch. Each value is the energy of its equation's right side less the left, so a large positive one is a very unfavourable step. What isn't in square brackets is a gas. Each gas is the one written molecule, though some would condense or form dimers, as those of Al and Ga do strongly. Plane-wave PAW DFT, with no zero-point terms. Learned potentials proposed the structures, r²SCAN+rVV10 converged them, and any other method is a single point on those. RPBE has no dispersion term, so can put a state that dispersion binds, as it does a large adsorbed molecule, far too high. This sort missed our check against the temperatures at which chlorosilanes and TiCl₄ begin to etch fluoride powders, which tests only an order. Over 17 cases, the energy of an atom's whole removal from one flat face in r²SCAN+rVV10 put 28 of 38 like pairs (74%) in the measured order, where the mark was 75% and chance gives 50%. Those cases rest on seven slabs, and no other ligand or sort of surface was tested. With two or more ligands on the atom, one search alone can miss a far lower form. "], "members": [{"member": "amorphous ZrF₄", "note": "[Zr with 3 H] → [vacancy] + ZrH₃F. With 3 H, a form with a ligand on a neighbouring atom may lie lower. With 3 H, 1 H lies under the surface, and no way there was calculated. So that state's energy isn't that of binding on top. Its own record lists a doubt.", "r²SCAN+rVV10": 3.93, "HSE06-D3(BJ)": 3.93, "rev-vdW-DF2": 3.54, "ωB97M-V": 3.73}, {"member": "β-ZrF₄(-111)", "note": "[Zr with 3 H] → [vacancy] + ZrH₃F. With 3 H, a form with a ligand on a neighbouring atom may lie lower. With 3 H, 2 H lie under the surface, and no way there was calculated. So that state's energy isn't that of binding on top. With 3 H, the Zr atom has moved 3.1 Å from its site.", "r²SCAN+rVV10": 3.81, "HSE06-D3(BJ)": 3.8, "rev-vdW-DF2": 3.42, "RPBE": 2.32, "ωB97M-V": 3.51}, {"member": "β-ZrF₄(100)", "note": "[Zr with 3 H] → [vacancy] + ZrH₃F. With 3 H, a form with a ligand on a neighbouring atom may lie lower. With 3 H, 1 H lies under the surface, and no way there was calculated. So that state's energy isn't that of binding on top.", "r²SCAN+rVV10": 3.88, "HSE06-D3(BJ)": 3.7, "rev-vdW-DF2": 3.27, "RPBE": 1.73, "ωB97M-V": 3.71}, {"member": "β-ZrF₄(100) with one added ZrF₄ unit", "note": "[Zr with 3 H] → [vacancy] + ZrH₃F. It starts from a rebuilt surface, 0.06 eV below the prepared one in r²SCAN+rVV10, in which the Zr atom has 6 F as neighbours. HSE06-D3(BJ), rev-vdW-DF2 and above all RPBE put the prepared surface below the rebuilt one, which shifts their values wherever only one side is rebuilt. With 3 H, a form with a ligand on a neighbouring atom may lie lower. With 3 H, 1 H lies under the surface, and no way there was calculated. So that state's energy isn't that of binding on top. With 3 H, the Zr atom has moved 2.8 Å from its place in the rebuilt surface.", "r²SCAN+rVV10": 3.31, "HSE06-D3(BJ)": 3.19, "RPBE": 1.64, "ωB97M-V": 3.11}]}, {"quantity": "the energy of the whole removal from this site, in eV", "methods_and_checks": ["A model of a step in thermal atomic layer etching. Materials and reagents are varied systematically, so this pair needn't be a known or workable etch. Each value is the energy of its equation's right side less the left, so a large positive one is a very unfavourable step. What isn't in square brackets is a gas. Each gas is the one written molecule, though some would condense or form dimers, as those of Al and Ga do strongly. Plane-wave PAW DFT, with no zero-point terms. Learned potentials proposed the structures, r²SCAN+rVV10 converged them, and any other method is a single point on those. RPBE has no dispersion term, so can put a state that dispersion binds, as it does a large adsorbed molecule, far too high. This sort missed our check against the temperatures at which chlorosilanes and TiCl₄ begin to etch fluoride powders, which tests only an order. Over 17 cases, the energy of an atom's whole removal from one flat face in r²SCAN+rVV10 put 28 of 38 like pairs (74%) in the measured order, where the mark was 75% and chance gives 50%. Those cases rest on seven slabs, and no other ligand or sort of surface was tested. With two or more ligands on the atom, one search alone can miss a far lower form. "], "members": [{"member": "amorphous ZrF₄", "note": "[surface] + 3 H₂ → [vacancy] + ZrH₃F + 3 HF. Its own record lists a doubt.", "r²SCAN+rVV10": 10.08, "HSE06-D3(BJ)": 9.28, "rev-vdW-DF2": 9.39, "RPBE": 8.02, "ωB97M-V": 9.69}, {"member": "β-ZrF₄(-111)", "note": "[surface] + 3 H₂ → [vacancy] + ZrH₃F + 3 HF.", "r²SCAN+rVV10": 9.85, "HSE06-D3(BJ)": 8.97, "rev-vdW-DF2": 9.02, "RPBE": 7.21, "ωB97M-V": 9.46}, {"member": "β-ZrF₄(100)", "note": "[surface] + 3 H₂ → [vacancy] + ZrH₃F + 3 HF.", "r²SCAN+rVV10": 10.55, "HSE06-D3(BJ)": 9.65, "rev-vdW-DF2": 9.56, "RPBE": 7.33, "ωB97M-V": 10.21}, {"member": "β-ZrF₄(100) with one added ZrF₄ unit", "note": "[surface] + 3 H₂ → [vacancy] + ZrH₃F + 3 HF. It starts from a rebuilt surface, 0.06 eV below the prepared one in r²SCAN+rVV10, in which the Zr atom has 6 F as neighbours. HSE06-D3(BJ), rev-vdW-DF2 and above all RPBE put the prepared surface below the rebuilt one, which shifts their values wherever only one side is rebuilt.", "r²SCAN+rVV10": 9.2, "HSE06-D3(BJ)": 8.09, "rev-vdW-DF2": 8.21, "ωB97M-V": 8.84}]}, {"quantity": "the energy to take up the last ligand from another reagent, in eV", "methods_and_checks": ["A model of a step in thermal atomic layer etching. Materials and reagents are varied systematically, so this pair needn't be a known or workable etch. Each value is the energy of its equation's right side less the left, so a large positive one is a very unfavourable step. What isn't in square brackets is a gas. Each gas is the one written molecule, though some would condense or form dimers, as those of Al and Ga do strongly. Plane-wave PAW DFT, with no zero-point terms. Learned potentials proposed the structures, r²SCAN+rVV10 converged them, and any other method is a single point on those. RPBE has no dispersion term, so can put a state that dispersion binds, as it does a large adsorbed molecule, far too high. This sort missed our check against the temperatures at which chlorosilanes and TiCl₄ begin to etch fluoride powders, which tests only an order. Over 17 cases, the energy of an atom's whole removal from one flat face in r²SCAN+rVV10 put 28 of 38 like pairs (74%) in the measured order, where the mark was 75% and chance gives 50%. Those cases rest on seven slabs, and no other ligand or sort of surface was tested. With two or more ligands on the atom, one search alone can miss a far lower form. "], "members": [{"member": "amorphous ZrF₄", "note": "[Zr with 2 H] + SiH₄ → [Zr with 3 H] + SiH₃F. With 2 H, a form with a ligand on a neighbouring atom may lie lower. With 2 H, 2 H lie under the surface, and no way there was calculated. So that state's energy isn't that of binding on top. With 3 H, a form with a ligand on a neighbouring atom may lie lower. With 3 H, 1 H lies under the surface, and no way there was calculated. So that state's energy isn't that of binding on top. Its own record lists a doubt.", "r²SCAN+rVV10": 0.9, "HSE06-D3(BJ)": 0.76, "rev-vdW-DF2": 0.81, "RPBE": 0.65, "ωB97M-V": 0.88}, {"member": "β-ZrF₄(-111)", "note": "[Zr with 2 H] + SiH₄ → [Zr with 3 H] + SiH₃F. With 2 H, a form with a ligand on a neighbouring atom may lie lower. With 2 H, 1 H lies under the surface, and no way there was calculated. So that state's energy isn't that of binding on top. With 2 H, the Zr atom has moved 3.1 Å from its site. With 3 H, a form with a ligand on a neighbouring atom may lie lower. With 3 H, 2 H lie under the surface, and no way there was calculated. So that state's energy isn't that of binding on top. With 3 H, the Zr atom has moved 3.1 Å from its site.", "r²SCAN+rVV10": 0.68, "HSE06-D3(BJ)": 0.51, "rev-vdW-DF2": 0.59, "RPBE": 0.4, "ωB97M-V": 0.67}, {"member": "β-ZrF₄(100)", "note": "[Zr with 2 H] + SiH₄ → [Zr with 3 H] + SiH₃F. With 2 H, a form with a ligand on a neighbouring atom may lie lower. With 2 H, 1 H lies under the surface, and no way there was calculated. So that state's energy isn't that of binding on top. With 3 H, a form with a ligand on a neighbouring atom may lie lower. With 3 H, 1 H lies under the surface, and no way there was calculated. So that state's energy isn't that of binding on top.", "r²SCAN+rVV10": 0.96, "HSE06-D3(BJ)": 0.89, "rev-vdW-DF2": 0.88, "RPBE": 0.74, "ωB97M-V": 1.04}, {"member": "β-ZrF₄(100) with one added ZrF₄ unit", "note": "[Zr with 2 H] + SiH₄ → [Zr with 3 H] + SiH₃F. It starts from a rebuilt surface, 0.06 eV below the prepared one in r²SCAN+rVV10, in which the Zr atom has 6 F as neighbours. HSE06-D3(BJ), rev-vdW-DF2 and above all RPBE put the prepared surface below the rebuilt one, which shifts their values wherever only one side is rebuilt. With 2 H, a form with a ligand on a neighbouring atom may lie lower. With 2 H, the Zr atom has moved 2.8 Å from its place in the rebuilt surface. With 3 H, a form with a ligand on a neighbouring atom may lie lower. With 3 H, 1 H lies under the surface, and no way there was calculated. So that state's energy isn't that of binding on top. With 3 H, the Zr atom has moved 2.8 Å from its place in the rebuilt surface.", "r²SCAN+rVV10": 0.67, "HSE06-D3(BJ)": 0.47, "rev-vdW-DF2": 0.52, "RPBE": 0.27, "ωB97M-V": 0.63}], "agreement": {"margin": 0.03, "all methods but RPBE": {"on_each_member's_sign": {"agree": 4, "disagree": 0}, "on_each_pair's_order": {"agree": 5, "disagree": 0, "too_close_to_tell": 1}}, "all methods": {"on_each_member's_sign": {"agree": 4, "disagree": 0}, "on_each_pair's_order": {"agree": 5, "disagree": 0, "too_close_to_tell": 1}}, "HSE06-D3(BJ) against r²SCAN+rVV10": {"on_each_member's_sign": {"agree": 4, "disagree": 0}, "on_each_pair's_order": {"agree": 5, "disagree": 0, "too_close_to_tell": 1}, "mean_difference": -0.145, "mean_absolute_difference_as_percent_of_the_mean_size": 18.1, "mean_absolute_difference_in_changes_between_members_as_percent_of_their_mean_size": 38.5}, "rev-vdW-DF2 against r²SCAN+rVV10": {"on_each_member's_sign": {"agree": 4, "disagree": 0}, "on_each_pair's_order": {"agree": 5, "disagree": 0, "too_close_to_tell": 1}, "mean_difference": -0.103, "mean_absolute_difference_as_percent_of_the_mean_size": 12.8, "mean_absolute_difference_in_changes_between_members_as_percent_of_their_mean_size": 19.3}, "ωB97M-V against r²SCAN+rVV10": {"on_each_member's_sign": {"agree": 4, "disagree": 0}, "on_each_pair's_order": {"agree": 5, "disagree": 0, "too_close_to_tell": 1}, "mean_difference": 0.0025, "mean_absolute_difference_as_percent_of_the_mean_size": 4.7, "mean_absolute_difference_in_changes_between_members_as_percent_of_their_mean_size": 33.9}, "RPBE against r²SCAN+rVV10": {"on_each_member's_sign": {"agree": 4, "disagree": 0}, "on_each_pair's_order": {"agree": 5, "disagree": 0, "too_close_to_tell": 1}, "mean_difference": -0.287, "mean_absolute_difference_as_percent_of_the_mean_size": 35.8, "mean_absolute_difference_in_changes_between_members_as_percent_of_their_mean_size": 52.3}}}, {"quantity": "the energy of the whole removal from this site by that reagent, in eV", "methods_and_checks": ["A model of a step in thermal atomic layer etching. Materials and reagents are varied systematically, so this pair needn't be a known or workable etch. Each value is the energy of its equation's right side less the left, so a large positive one is a very unfavourable step. What isn't in square brackets is a gas. Each gas is the one written molecule, though some would condense or form dimers, as those of Al and Ga do strongly. Plane-wave PAW DFT, with no zero-point terms. Learned potentials proposed the structures, r²SCAN+rVV10 converged them, and any other method is a single point on those. RPBE has no dispersion term, so can put a state that dispersion binds, as it does a large adsorbed molecule, far too high. This sort missed our check against the temperatures at which chlorosilanes and TiCl₄ begin to etch fluoride powders, which tests only an order. Over 17 cases, the energy of an atom's whole removal from one flat face in r²SCAN+rVV10 put 28 of 38 like pairs (74%) in the measured order, where the mark was 75% and chance gives 50%. Those cases rest on seven slabs, and no other ligand or sort of surface was tested. With two or more ligands on the atom, one search alone can miss a far lower form. "], "members": [{"member": "amorphous ZrF₄", "note": "[surface] + 3 SiH₄ → [vacancy] + ZrH₃F + 3 SiH₃F. Its own record lists a doubt.", "r²SCAN+rVV10": 6.61, "HSE06-D3(BJ)": 6.28, "rev-vdW-DF2": 6.09, "ωB97M-V": 6.38}, {"member": "β-ZrF₄(-111)", "note": "[surface] + 3 SiH₄ → [vacancy] + ZrH₃F + 3 SiH₃F.", "r²SCAN+rVV10": 6.38, "HSE06-D3(BJ)": 5.97, "rev-vdW-DF2": 5.72, "RPBE": 4.29, "ωB97M-V": 6.15}, {"member": "β-ZrF₄(100)", "note": "[surface] + 3 SiH₄ → [vacancy] + ZrH₃F + 3 SiH₃F.", "r²SCAN+rVV10": 7.08, "HSE06-D3(BJ)": 6.65, "rev-vdW-DF2": 6.26, "RPBE": 4.41, "ωB97M-V": 6.9}, {"member": "β-ZrF₄(100) with one added ZrF₄ unit", "note": "[surface] + 3 SiH₄ → [vacancy] + ZrH₃F + 3 SiH₃F. It starts from a rebuilt surface, 0.06 eV below the prepared one in r²SCAN+rVV10, in which the Zr atom has 6 F as neighbours. HSE06-D3(BJ), rev-vdW-DF2 and above all RPBE put the prepared surface below the rebuilt one, which shifts their values wherever only one side is rebuilt.", "r²SCAN+rVV10": 5.73, "HSE06-D3(BJ)": 5.09, "rev-vdW-DF2": 4.91, "ωB97M-V": 5.53}]}]}